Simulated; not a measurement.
{"material": "amorphous SiO₂/largely crystalline HfO₂ with an oxide layer of 50% Al and 50% W", "family": "dipole layers between amorphous silica and largely crystalline hafnia", "design": {"dopant": "Al", "codopant": "W", "share": 50}, "added_cations_1e14_per_cm2": {"Al": 3.63, "W": 3.63}, "method": "Learned potentials made this structure. NEP89 quenched the two films, and PET-MAD relaxed them, and then, with every mass set to 25 u, melted the middle of the stack at 5000 K, held it at 3200 K for 4.5 ps, cooled it to 1400 K in 9 ps and then to 100 K, and relaxed it. r²SCAN at 500 eV (PAW, Γ point, dipole correction) then relaxed it for up to 12 steps, towards 0.12 eV/Å. Atoms tagged 0 stayed where the potentials put them, and those tagged 2 moved as one body. The undoped stacks' and crystalline oxides' values were calculated beforehand in the DFT code, with the same PAW files. A threshold shift is the vacuum step of a blank, which is the same stack with a layer of HfO₂, less this stack's.", "check_against_measurements": "This method missed its check: for six elements, differences between mean shifts were 0.32 V off, where 0.25 was allowed and predicting no change gives 0.44. That supports a large change's direction, and not its size. The other quantities are unchecked. Measured with Al alone, in other stacks: +40 mV for each 10¹⁴/cm² (Suarez-Segovia et al., IEEE Electron Device Letters), and +0.12 V for 0.56 nm of its oxide (Zheng et al., IEEE Transactions on Electron Devices, 2022). No measured shift was compared for W.", "limits": "There is no silicon channel, gate metal or fixed charge, and the layer was put at the interface by hand. The potentials have no explicit long-range electrostatics. PET-MAD's energies favour large dipoles more than r²SCAN's do, so it probably exaggerates differences between layers. The slab's free faces can set its gap. The melt's height is fixed by an assumed volume for each oxide, which the added thickness mostly repeats.", "note": "This is one small glass. Its step scatters from glass to glass by 0.6 to 1.2 V, depending on the layer, so only the mean of many is a prediction. A state's shares are as the DFT code divides it among the atoms, and another division would give other shares.", "zero_of_the_shifts": "The blank only adds HfO₂ to HfO₂, which should shift nothing, yet its vacuum step lies 0.26 ± 0.05 V from that of the stack with no layer, for an unknown cause. So the zero of these shifts is unsure by about that much, and those from the blank were mostly more negative than the measured ones.", "threshold_shift_of_all_cells_V": {"mean": 0.095, "standard_error": 0.073, "cells": 124, "mean_from_the_stack_with_no_layer": 0.362}, "r2SCAN": {"vacuum_step_hafnia_less_silica_eV": -1.356, "slab_gap_eV": 2.909, "highest_filled_state_shares": {"Si": 0.01, "O": 0.95, "Hf": 0.03, "W": 0.0, "Al": 0.01}, "lowest_empty_state_shares": {"Si": 0.02, "O": 0.42, "Hf": 0.01, "W": 0.55, "Al": 0.0}, "threshold_shift_V": -0.497, "largest_force_left_eV_per_angstrom": 0.12, "dopants": {"Al": {"effective_coordination_number": 3.96, "oxygen_bond_angstrom": 1.771, "share_of_its_oxygens_on_Si": 0.36, "share_of_its_oxygens_on_Hf": 0.5}, "W": {"effective_coordination_number": 4.4, "oxygen_bond_angstrom": 1.808, "share_of_its_oxygens_on_Si": 0.17, "share_of_its_oxygens_on_Hf": 0.67}}, "Si_O_Si_bridges": 43, "oxygens_on_one_Si": 10, "O_O_bonds": 0}, "structure_from_the_learned_potentials": {"cell_angstrom": [10.5, 10.5, 29.0], "elements": "Si Si Si O O O O O Si O O O O O O O O O Si O Si O O O Si O O O O O Si O Si O O Si Si O Si Si Si O O O Si O O O Si O O Si O Si Si O O O O O O O O Si O O O Si Si O Si Si Hf O O Hf Hf O Hf O O O O O O Hf O Hf O Hf Hf O O Hf Hf O O O O Hf O O Hf O O O O Hf Hf Hf O Hf O O O O O Hf O O O O O Hf O Hf Hf O Hf O O O Hf O Hf O O O O O Hf O O O W O Al O O O Al O Al W O O O O O O Al O O W O O O W O O", "tags": "10100011001001011011010010101011010110001111011001101101000110010101100012212221222112122222121212221112112111221111212111212122111122222121112111111111111111111111111111", "positions_angstrom": [[4.289, 8.692, 12.376], [5.356, 6.507, 5.658], [5.378, 1.855, 9.038], [4.18, 5.397, 5.497], [1.628, 4.806, 5.425], [1.114, 8.47, 7.592], [4.432, 2.798, 9.99], [6.726, 6.222, 11.608], [8.049, 5.33, 5.87], [6.78, 2.412, 8.322], [3.207, 1.684, 12.182], [6.089, 2.103, 5.806], [2.906, 4.525, 7.721], [4.569, 3.548, 13.845], [0.042, 10.028, 5.793], [8.634, 2.947, 11.196], [4.429, 7.109, 12.008], [6.75, 5.894, 5.064], [3.162, 5.567, 8.939], [5.633, 9.405, 11.86], [1.043, 8.726, 6.0], [5.518, 7.758, 9.622], [2.514, 9.02, 5.44], [9.442, 9.755, 8.126], [0.562, 1.887, 9.241], [4.476, 9.098, 7.344], [2.946, 9.149, 11.574], [7.927, 3.803, 6.378], [4.11, 8.809, 13.96], [8.487, 1.21, 6.575], [9.504, 4.085, 10.405], [2.052, 1.914, 9.819], [0.017, 8.71, 8.75], [2.461, 4.063, 11.496], [3.513, 2.834, 5.784], [3.062, 2.624, 10.908], [9.076, 1.399, 11.397], [0.571, 7.324, 5.339], [4.574, 1.642, 6.157], [4.758, 7.742, 8.178], [5.499, 4.126, 14.99], [10.12, 0.987, 10.244], [5.854, 0.68, 10.029], [5.846, 1.35, 12.738], [0.358, 5.767, 5.778], [10.471, 3.366, 9.335], [0.816, 8.954, 10.147], [5.62, 6.753, 7.24], [9.351, 6.058, 8.304], [1.734, 5.632, 9.678], [8.708, 5.089, 9.443], [4.083, 9.208, 5.763], [4.469, 5.438, 9.956], [1.461, 5.32, 11.228], [9.804, 0.37, 6.997], [9.66, 7.403, 9.107], [4.896, 7.964, 5.039], [0.142, 5.61, 7.399], [4.504, 1.344, 7.762], [7.909, 0.323, 11.556], [6.028, 5.627, 14.448], [0.369, 1.413, 7.702], [4.37, 0.25, 5.339], [5.372, 6.569, 10.777], [9.456, 5.36, 5.043], [1.551, 6.834, 11.886], [3.315, 7.041, 8.344], [1.526, 8.411, 11.486], [6.253, 0.368, 11.573], [8.207, 6.273, 7.19], [3.06, 4.377, 6.098], [7.349, 2.369, 6.786], [7.872, 5.075, 19.755], [9.765, 5.228, 23.905], [6.268, 8.034, 23.96], [8.048, 0.036, 19.754], [1.018, 9.186, 23.53], [9.767, 10.478, 23.906], [8.015, 3.935, 23.534], [3.074, 1.356, 20.358], [1.017, 7.716, 22.139], [1.015, 5.191, 21.947], [2.765, 5.228, 23.901], [0.941, 4.901, 17.73], [6.415, 9.335, 19.238], [2.767, 1.352, 22.431], [8.874, 6.113, 13.698], [8.019, 9.185, 23.534], [6.264, 2.785, 23.961], [6.266, 1.349, 22.436], [1.016, 3.936, 23.529], [8.014, 2.464, 22.148], [2.048, 2.842, 16.553], [2.767, 6.602, 22.431], [4.844, 2.553, 19.145], [4.525, 10.441, 21.948], [7.702, 6.598, 18.384], [2.768, 8.038, 23.956], [4.522, 5.192, 21.949], [4.517, 3.935, 23.531], [8.976, 4.902, 16.277], [9.812, 6.098, 20.063], [2.731, 0.924, 16.528], [8.017, 7.715, 22.145], [2.401, 9.521, 19.555], [9.187, 2.27, 16.198], [8.016, 5.188, 21.951], [9.479, 7.565, 18.138], [1.154, 0.892, 19.789], [2.682, 4.868, 16.422], [4.519, 7.716, 22.143], [9.764, 1.349, 22.434], [9.725, 1.106, 20.363], [3.348, 6.327, 17.871], [8.029, 8.612, 16.982], [6.259, 6.479, 20.392], [8.016, 10.439, 21.951], [4.816, 7.315, 15.049], [6.266, 5.226, 23.908], [8.077, 0.963, 18.033], [6.058, 2.386, 17.562], [2.704, 9.109, 16.9], [1.015, 10.441, 21.947], [0.05, 3.0, 17.628], [9.77, 8.037, 23.957], [4.494, 10.086, 19.82], [4.52, 9.186, 23.532], [1.014, 2.464, 22.14], [1.102, 5.047, 19.755], [0.877, 0.984, 17.858], [6.03, 1.169, 20.248], [0.927, 3.017, 19.529], [6.268, 6.599, 22.435], [4.517, 2.466, 22.142], [9.766, 6.6, 22.433], [6.267, 10.476, 23.91], [2.768, 10.478, 23.9], [4.334, 8.053, 19.278], [2.765, 2.788, 23.955], [6.038, 4.125, 19.617], [4.504, 5.707, 19.736], [2.637, 6.296, 20.36], [9.767, 2.787, 23.958], [3.477, 4.02, 19.203], [0.024, 10.376, 13.841], [6.81, 3.17, 15.278], [7.568, 9.133, 15.374], [10.43, 4.852, 11.495], [4.082, 0.759, 18.143], [3.162, 6.323, 15.19], [4.355, 1.859, 13.499], [10.22, 7.34, 16.12], [7.173, 6.479, 13.307], [7.425, 1.818, 16.495], [5.458, 7.937, 16.755], [6.854, 7.995, 14.238], [8.979, 3.788, 18.756], [9.967, 1.283, 12.829], [0.638, 9.093, 12.741], [0.934, 4.928, 14.963], [6.633, 8.061, 18.013], [6.982, 0.32, 15.591], [9.14, 9.644, 14.615], [2.67, 8.064, 18.317], [4.639, 4.366, 16.35], [1.181, 0.329, 15.047], [0.998, 7.44, 18.537], [9.914, 5.827, 15.182], [3.867, 1.126, 15.027], [9.286, 9.051, 19.345]]}, "structure_after_r2SCAN": {"cell_angstrom": [10.5, 10.5, 29.0], "elements": "Si Si Si O O O O O Si O O O O O O O O O Si O Si O O O Si O O O O O Si O Si O O Si Si O Si Si Si O O O Si O O O Si O O Si O Si Si O O O O O O O O Si O O O Si Si O Si Si Hf O O Hf Hf O Hf O O O O O O Hf O Hf O Hf Hf O O Hf Hf O O O O Hf O O Hf O O O O Hf Hf Hf O Hf O O O O O Hf O O O O O Hf O Hf Hf O Hf O O O Hf O Hf O O O O O Hf O O O W O Al O O O Al O Al W O O O O O O Al O O W O O O W O O", "tags": "10100011001001011011010010101011010110001111011001101101000110010101100012212221222112122222121212221112112111221111212111212122111122222121112111111111111111111111111111", "positions_angstrom": [[4.31, 8.675, 12.304], [5.356, 6.507, 5.658], [5.384, 1.847, 9.028], [4.18, 5.397, 5.497], [1.628, 4.806, 5.425], [1.114, 8.47, 7.592], [4.458, 2.789, 9.99], [6.722, 6.055, 11.493], [8.049, 5.33, 5.87], [6.78, 2.412, 8.322], [3.139, 1.595, 12.081], [6.089, 2.103, 5.806], [2.906, 4.525, 7.721], [4.391, 3.457, 13.788], [0.042, 10.028, 5.793], [8.61, 2.953, 11.165], [4.519, 7.068, 12.046], [6.75, 5.894, 5.064], [3.131, 5.57, 8.928], [5.666, 9.378, 11.823], [1.043, 8.726, 6.0], [5.501, 7.726, 9.628], [2.514, 9.02, 5.44], [9.442, 9.755, 8.126], [0.567, 1.899, 9.224], [4.476, 9.098, 7.344], [3.008, 9.065, 11.416], [7.927, 3.803, 6.378], [4.029, 8.791, 13.868], [8.487, 1.21, 6.575], [9.499, 4.089, 10.395], [2.074, 1.934, 9.728], [0.017, 8.71, 8.75], [2.462, 4.03, 11.459], [3.513, 2.834, 5.784], [3.061, 2.598, 10.854], [9.056, 1.408, 11.353], [0.571, 7.324, 5.339], [4.574, 1.642, 6.157], [4.758, 7.742, 8.178], [5.397, 4.01, 14.884], [10.13, 0.998, 10.23], [5.841, 0.635, 9.975], [5.786, 1.342, 12.655], [0.358, 5.767, 5.778], [10.47, 3.374, 9.33], [0.815, 8.949, 10.134], [5.62, 6.753, 7.24], [9.351, 6.058, 8.304], [1.703, 5.624, 9.662], [8.705, 5.09, 9.436], [4.083, 9.208, 5.763], [4.415, 5.415, 9.954], [1.47, 5.294, 11.217], [9.804, 0.37, 6.997], [9.657, 7.404, 9.102], [4.896, 7.964, 5.039], [0.142, 5.61, 7.399], [4.504, 1.344, 7.762], [7.895, 0.327, 11.499], [5.953, 5.479, 14.326], [0.369, 1.413, 7.702], [4.37, 0.25, 5.339], [5.369, 6.504, 10.744], [9.456, 5.36, 5.043], [1.585, 6.811, 11.865], [3.315, 7.041, 8.344], [1.563, 8.378, 11.432], [6.242, 0.35, 11.518], [8.207, 6.273, 7.19], [3.06, 4.377, 6.098], [7.349, 2.369, 6.786], [7.664, 4.932, 19.511], [9.552, 5.12, 23.657], [6.056, 7.926, 23.712], [7.854, -0.105, 19.538], [0.806, 9.078, 23.281], [9.554, 10.37, 23.658], [7.803, 3.827, 23.286], [2.879, 1.283, 20.113], [0.804, 7.608, 21.891], [0.803, 5.083, 21.699], [2.553, 5.12, 23.652], [0.785, 4.826, 17.472], [6.217, 9.208, 19.024], [2.554, 1.244, 22.182], [8.773, 5.87, 13.573], [7.806, 9.077, 23.286], [6.051, 2.677, 23.713], [6.053, 1.241, 22.188], [0.804, 3.828, 23.28], [7.802, 2.356, 21.899], [1.899, 2.749, 16.33], [2.555, 6.494, 22.182], [4.668, 2.449, 18.886], [4.313, 10.333, 21.7], [7.518, 6.418, 18.118], [2.555, 7.93, 23.708], [4.31, 5.084, 21.701], [4.305, 3.827, 23.283], [9.059, 4.433, 16.043], [9.602, 5.971, 19.792], [2.574, 0.831, 16.355], [7.805, 7.607, 21.896], [2.2, 9.447, 19.306], [9.048, 1.939, 15.929], [7.803, 5.08, 21.702], [9.299, 7.413, 17.977], [0.946, 0.852, 19.543], [2.599, 4.742, 16.241], [4.307, 7.608, 21.894], [9.552, 1.241, 22.185], [9.516, 1.003, 20.12], [3.16, 6.26, 17.647], [7.879, 8.488, 16.811], [6.056, 6.385, 20.123], [7.804, 10.331, 21.703], [4.717, 7.192, 14.828], [6.054, 5.118, 23.66], [7.894, 0.785, 17.811], [5.912, 2.203, 17.346], [2.493, 9.011, 16.658], [0.803, 10.333, 21.698], [-0.178, 2.932, 17.34], [9.557, 7.929, 23.709], [4.306, 9.987, 19.595], [4.308, 9.078, 23.283], [0.802, 2.356, 21.891], [0.931, 4.952, 19.489], [0.683, 0.911, 17.626], [5.826, 1.064, 20.013], [0.702, 2.949, 19.266], [6.056, 6.491, 22.186], [4.305, 2.358, 21.893], [9.554, 6.492, 22.184], [6.055, 10.368, 23.661], [2.556, 10.37, 23.651], [4.113, 7.969, 19.067], [2.552, 2.68, 23.706], [5.834, 4.01, 19.407], [4.302, 5.602, 19.484], [2.45, 6.19, 20.126], [9.555, 2.679, 23.71], [3.278, 3.935, 18.882], [-0.098, 10.297, 13.738], [6.69, 3.016, 15.088], [7.45, 8.978, 15.195], [10.435, 4.839, 11.485], [3.907, 0.652, 17.926], [3.101, 6.157, 14.974], [4.262, 1.771, 13.407], [10.01, 7.082, 15.962], [7.098, 6.301, 13.196], [7.274, 1.617, 16.261], [5.308, 7.766, 16.561], [6.772, 7.833, 14.061], [8.747, 3.641, 18.494], [9.912, 1.272, 12.798], [0.687, 9.089, 12.671], [0.932, 4.84, 14.661], [6.469, 7.919, 17.821], [6.792, 0.129, 15.359], [9.012, 9.473, 14.41], [2.47, 7.99, 18.092], [4.58, 4.264, 16.27], [1.01, 0.232, 14.976], [0.812, 7.339, 18.331], [9.859, 5.567, 15.003], [3.742, 1.003, 14.886], [9.07, 8.884, 19.193]]}, "run_times": ["melt and quench of 2 cells with the learned potential PET-MAD, 64 runs (170 atoms): 2,884 to 5,459 s each on 4 vCPUs (AMD EPYC).", "r²SCAN relaxation, 127 runs (170 atoms): 126 to 1,342 s each on 16 vCPUs (AMD EPYC, Intel Xeon).", "HSE06 single point, 4 runs (170 atoms): 478 to 1,537 s each on 16 vCPUs (AMD EPYC, Intel Xeon)."]}